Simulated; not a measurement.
{"formula": "Cu2SiSeS2", "space_group": "Imm2", "property": "infrared spectrum", "method": {"name": "r²SCAN, from the harmonic vibrations at Γ and the Born charges", "program": "dft", "known_error": "In our tests of r²SCAN on 200 measured infrared and Raman lines of 41 crystals, half of the frequencies were within 1.6% and nine in ten within 7%, soft ones worst, but no intensity was compared with a measurement."}, "notes": ["By symmetry, the optical modes are 2A2, seen in Raman spectra alone; and 5A1 + 3B1 + 5B2, seen in both Raman and infrared spectra.", "The lines are at their harmonic, transverse frequencies. Stability away from Γ wasn't calculated. Only some are described one by one, mostly the strongest. Intensities are areas, averaged over directions and for a mole of the formula as it's written. A relative one has the largest as 100, and is null where symmetry forbids the line. Brackets give the direction of the field that is absorbed. Only the main shares of the kinetic energy are given. A line with no motion named may still stretch bonds.", "The remaining notes are on the crystal's structure and ground state.", "r²SCAN puts Cu's and Ag's filled d levels too high, so such a compound's gap is typically 0.6 to 1.1 eV too narrow, and can close."], "caution": "Some of these results are doubtful; see the notes after them.", "values": {"infrared_active_lines": 13, "strongest_line_cm-1": 286, "its_intensity_km_per_mol": 605, "total_intensity_km_per_mol": 1548, "highest_polar_longitudinal_frequency_cm-1": 571, "lines": [{"frequency_cm-1": 72, "symmetry": "A2", "relative_intensity": null, "raman_active": true, "kinetic_energy": "Cu 80%, S 20%"}, {"frequency_cm-1": 152, "symmetry": "B2 (∥ b)", "relative_intensity": 2, "raman_active": true, "kinetic_energy": "Cu 51%, Se 44%"}, {"frequency_cm-1": 276, "symmetry": "B2 (∥ b)", "relative_intensity": 4, "raman_active": true, "kinetic_energy": "S 93%"}, {"frequency_cm-1": 279, "symmetry": "A1 (∥ c)", "relative_intensity": 5, "raman_active": true, "kinetic_energy": "S 61%, Se 22%"}, {"frequency_cm-1": 286, "symmetry": "B1 (∥ a)", "relative_intensity": 100, "raman_active": true, "kinetic_energy": "Si 65%, S 17%"}, {"frequency_cm-1": 314, "symmetry": "A1 (∥ c)", "relative_intensity": 6, "raman_active": true, "kinetic_energy": "S 68%, Si 22%"}, {"frequency_cm-1": 493, "symmetry": "A1 (∥ c)", "relative_intensity": 38, "raman_active": true, "kinetic_energy": "Si 56%, S 42%", "motion": "stretches Si–S"}, {"frequency_cm-1": 542, "symmetry": "B2 (∥ b)", "relative_intensity": 95, "raman_active": true, "kinetic_energy": "Si 61%, S 39%", "motion": "stretches Si–S"}], "all_absorbing_lines_cm-1": [97, 102, 103, 142, 152, 211, 270, 276, 279, 286, 314, 493, 542], "their_relative_intensities": [1, 0, 0, 2, 2, 0, 2, 4, 5, 100, 6, 38, 95]}, "structure": {"cell": {"a": 3.745, "b": 11.058, "c": 5.369}, "sites": [["Cu", "4d", 0, 0.3253, 0], ["Si", "2a", 0, 0, 0.0604], ["Se", "2b", 0, 0.5, 0.2856], ["S", "4d", 0, 0.1631, 0.2633]], "relaxed_in": "r²SCAN", "starting_structure": "a calculated one, made by putting other elements into a structure from the Materials Project or the Crystallography Open Database and relaxing it with the learned potential PET-OMat"}, "ground_state": {"method": "r²SCAN", "program": "dft", "energy_above_hull_meV_per_atom": 4, "magnetic_order": "none"}, "notes_on_the_results": {"notes": ["The second strongest line, at 542 cm⁻¹, is 95% as strong as the strongest, so a small error could make them change places.", "The Born charges, as means over directions and each element's atoms, are 0.72 for Cu, 2.93 for Si, −1.49 for Se and −1.44 for S."]}, "run_times": {"this_property": ["r²SCAN DFPT Γ-point phonons, permittivity and Born charges with their ground state (6 atoms, 320 k-points, 2,592-point k-mesh for the field's response in a reduced basis): 16 min on 16 vCPUs (Intel Xeon)."]}}